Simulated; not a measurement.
{"formula": "Rb2OsBr2Cl4", "space_group": "Fmmm", "property": "band gap", "method": {"name": "HSE06, without phonons or spin–orbit coupling", "program": "dft", "known_error": "In our one test on a magnet of a 4d or 5d metal HSE06's gap was about 2 eV wider than the measured one, and in 44 magnetic insulators of 3d metals it missed by 0.7 eV on average."}, "notes": ["Whether the gap is direct is judged in the zone of the magnetic cell, which is twice as large as the crystal's primitive cell and folds its bands.", "HSE06 with spin–orbit coupling isn't set up here for magnets.", "Spin–orbit coupling, which is left out, may change this gap.", "The remaining notes are on the crystal's structure and ground state.", "The magnetic orders were compared without spin–orbit coupling, which is strong on Os, and can change which is lowest.", "r²SCAN+rVV10 can choose the wrong magnetic order, or give one to a crystal that really has none."], "caution": "The crystal's structure or ground state is in some doubt; see the notes after the results.", "values": {"band_gap_eV": 1.44, "gap_type": "indirect", "least_direct_gap_eV": 1.5, "band_gap_with_spin_orbit_eV": null}, "structure": {"cell": {"a": 9.634, "b": 10.153, "c": 10.307}, "sites": [["Rb", "8f", 0.25, 0.25, 0.25], ["Os", "4a", 0, 0, 0], ["Br", "8h", 0, 0.2466, 0], ["Cl", "8g", 0.2396, 0, 0], ["Cl", "8i", 0, 0, 0.2293]], "relaxed_in": "r²SCAN+rVV10", "starting_structure": "a calculated one from the Alexandria database"}, "ground_state": {"method": "r²SCAN+rVV10", "program": "dft", "energy_above_hull_meV_per_atom": 3, "band_gap_eV": 0.3, "band_gap_with_spin_orbit_eV": 0.4, "magnetic_order": "antiferromagnetic"}, "notes_on_the_results": {"notes": ["The remaining notes are on the crystal's structure and ground state.", "The crystal's relaxation began in space group I4/mmm with 9 atoms in the primitive cell, and didn't keep that symmetry.", "By the formula's charges, its Os has four 5d electrons, and in an octahedron spin–orbit coupling usually leaves such an ion with no moment (J = 0). So the real crystal may well have no moments on Os, and no order of them. In our tests K₂OsBr₆ and Ba₂YIrO₆ kept their moments even with the coupling, though both are really non-magnetic (Warzanowski et al., doi:10.1103/PhysRevB.108.125120, 2023; and Hammerath et al., arXiv:1707.06027, 2017)."]}, "run_times": {"this_property": ["HSE06 single point with band energies (18 atoms, 3×3×3 k-mesh, bands at 6 k-points, spin-polarised): 30 s on 16 vCPUs (AMD EPYC)."]}}